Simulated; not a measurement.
{"formula": "Ti2PtGa3", "space_group": "P6_3/mmc", "property": "altermagnetism and spin splitting", "method": {"name": "r²SCAN", "program": "dft", "known_error": "Its classing of a given order agreed with a second analysis for all 137 antiferromagnets in our tests, so it is as sure as the calculated order and structure."}, "notes": ["In the calculated order, spins are parallel out to 2.92 Å, and opposed in 1/3 of the Ti–Ti pairs at 3.18 Å. The real crystal's pattern can be another.", "The values leave out spin–orbit coupling.", "The remaining notes are on the crystal's structure and ground state.", "r²SCAN can give a metal moments that are too large, or that the real one lacks, and can choose the wrong order."], "caution": "The crystal's structure or ground state is in some doubt; see the notes after the results.", "values": {"is_altermagnet": false, "largest_spin_moment_within_a_sphere_μB": 0.97, "best_other_order_less_best_altermagnet_meV_per_magnetic_atom": -22}, "structure": {"cell": {"a": 5.145, "c": 8.097}, "sites": [["Ti", "4f", "1/3", "2/3", 0.0698], ["Pt", "2a", 0, 0, 0], ["Ga", "6h", 0.8269, 0.6538, 0.25]], "relaxed_in": "r²SCAN", "starting_structure": "a calculated one from the Alexandria database"}, "ground_state": {"method": "r²SCAN", "program": "dft", "energy_above_hull_meV_per_atom": 67, "magnetic_order": "antiferromagnetic", "kind_of_order_is_decided_in_this_method": false}, "notes_on_the_results": {"notes": ["It isn't an altermagnet, since a translation takes one spin's atoms to the other's, which makes the two spins' bands the same at every k-point. Of the orders that were searched, the best altermagnet lies 22 meV per Ti higher. That compares the best order of each sort on the structure and k-points of the search's rougher runs, and so leaves out what each gains by relaxing.", "The remaining notes are on the crystal's structure and ground state.", "The magnetic order is undecided, since the lowest states are too close to rank with confidence.", "In its magnetic order, a distortion strains the crystal by up to 0.3% and shifts atoms by up to 0.03 Å, which is averaged out in the structure that is given."]}}